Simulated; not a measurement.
{"formula": "CaLa4Mg2", "space_group": "R-3m", "property": "relaxed structure and formation energy", "method": {"name": "r²SCAN", "program": "dft", "known_error": "On alloys and other crystals with few anions or none in our tests, it missed measured formation enthalpies by 0.05 eV per atom and volumes by 1.5% on average. Its competing phases and elements may have used any of our builds. Put on one zero, their energies agreed within 0.13 meV per atom in nine of ten, but about one magnetic run in fifty ended in another state."}, "notes": ["A learned potential took the relaxation's first steps, and DFT finished it. No distortion of lower symmetry was looked for, except any that an order of spins or orbitals brings, so the crystal may be unstable against one.", "The hull is built from a list of measured and predicted phases of these elements, in the same method. Most of those were relaxed by a learned potential and then loosely by DFT, which in a few left the potential's cell as it was.", "The states at the Fermi level are averaged over about 0.1 eV.", "A label such as La1 counts that element's sites, in the structure's order.", "The formation energy is relative to fcc Ca, double hcp La and hcp Mg.", "Our list of phases has no other structure of this formula, so none was compared."], "values": {"formation_energy_eV_per_atom": -0.033, "energy_above_hull_meV_per_atom": 46, "cohesive_energy_eV_per_atom": 3.07, "band_gap_eV": 0.0, "states_at_fermi_level_per_eV_per_atom": 1.15, "unenhanced_sommerfeld_coefficient_mJ_per_K2_per_mol_of_atoms": 2.7, "density_g_per_cm3": 4.4, "volume_Å3_per_atom": 34.75, "magnetic_order": "none", "dimensions_of_bonding": 3, "is_polar": false, "nearest_neighbours_Å": {"La–La": 3.32, "La–Mg": 3.37, "Ca–Mg": 3.49}, "neighbours": {"Ca": "6 Mg at 3.49 Å and 8 La (6 at 4.08 and 2 at 4.10 Å)", "La1": "9 La (3 at 3.32, 3 at 3.71 and 3 at 3.91 Å), 1 Mg at 3.37 Å and 1 Ca at 4.10 Å", "La2": "4 Mg (1 at 3.53 and 3 at 3.54 Å), 7 La (3 at 3.71, 1 at 3.80 and 3 at 3.91 Å) and 3 Ca at 4.08 Å", "Mg": "5 La (1 at 3.37, 1 at 3.53 and 3 at 3.54 Å) and 3 Ca at 3.49 Å"}, "shortest_distances_of_other_pairs_Å": {"Mg–Mg": 3.99}, "lowest_mixture_of_other_formulas": [{"formula": "La4Mg", "space_group": "I4/mmm", "share_of_atoms": 0.612, "formation_energy_eV_per_atom": -0.065, "structure_is_from": "the Materials Project"}, {"formula": "CaLaMg2", "space_group": "Fm-3m", "share_of_atoms": 0.327, "formation_energy_eV_per_atom": -0.12, "structure_is_from": "the Materials Project"}, {"formula": "Ca", "share_of_atoms": 0.061}], "energy_above_that_mixture_meV_per_atom": 46}, "structure": {"cell": {"a": 5.715, "c": 25.801}, "sites": [["Ca", "3a", 0, 0, 0], ["La", "6c", 0, 0, 0.1589], ["La", "6c", 0, 0, 0.4264], ["Mg", "6c", 0, 0, 0.2897]], "relaxed_in": "r²SCAN", "before_relaxation": {"source": "a calculated one from the Alexandria database", "space_group": "R-3m", "cell": {"a": 5.714, "c": 25.573}, "sites": [["Ca", "3a", 0, 0, 0], ["La", "6c", 0, 0, 0.1591], ["La", "6c", 0, 0, 0.4268], ["Mg", "6c", 0, 0, 0.2903]]}}, "notes_on_the_results": {"notes": ["No lower state came from starting with parallel or opposed spins."]}, "run_times": {"relaxation_and_ground_state": ["The learned potential PET-MAD, first guess at the structure, which DFT may not use (7 atoms): 9 s on 4 vCPUs (AMD EPYC).", "r²SCAN single point, 9 runs (7 atoms): from 6 s (196 k-points, light settings) to 35 s (196 k-points, spin-polarised, light settings) on 4 vCPUs, summing to 2.4 min.", "r²SCAN single point, 8 runs (14 atoms, spin-polarised, light settings): from 5 s to 26 s (both of those: 98 k-points) on 16 vCPUs, summing to 1.9 min.", "r²SCAN relaxation (7 atoms, 196 k-points, 5 steps): 16 s on 4 vCPUs (AMD EPYC).", "r²SCAN single point with band energies (7 atoms, 196 k-points, bands at 98 k-points): 36 s on 4 vCPUs (Intel Xeon).", "Together these used 44 vCPU-minutes."]}}